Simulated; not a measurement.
{"formula": "HfTi2Nb", "space_group": "P4/mmm", "property": "Bader charges", "method": {"name": "r²SCAN, with Bader's analysis of the density", "program": "our DFT code", "known_error": "In our tests on over 100 crystals, our DFT code's and VASP's mean charges of an element differed by 0.01 e in the median, and by about 0.3 e at most, in perchlorates, where our DFT code's match a calculation with all the electrons."}, "notes": ["A Bader charge is not an oxidation state: in a salt it's usually smaller, and in an alloy it also counts how the atoms share the space.", "Our own script averages the atoms' charges, and gives any maximum of the density on a bond between two like atoms of a non-metal or metalloid to those atoms.", "Electrons between the atoms, as in an electride, count as an atom's unless the density has a maximum there.", "The values leave out spin–orbit coupling.", "The remaining notes are on the crystal's structure and ground state.", "r²SCAN can give a metal moments that are too large, or that the real one lacks, and can choose the wrong order."], "values": {"mean_charges_e": {"Hf": -0.05, "Ti": 0.51, "Nb": -0.98}, "mean_basin_volumes_Å3": {"Hf": 23.3, "Ti": 14.5, "Nb": 23.8}}, "structure": {"cell": {"a": 3.367, "c": 6.71}, "sites": [["Hf", "1a", 0, 0, 0], ["Ti", "2h", 0.5, 0.5, 0.2758], ["Nb", "1b", 0, 0, 0.5]], "relaxed_in": "r²SCAN", "starting_structure": "a calculated one from the Alexandria database"}, "ground_state": {"method": "r²SCAN", "program": "our DFT code", "energy_above_hull_meV_per_atom": 49, "magnetic_order": "antiferromagnetic"}, "run_times": {"this_property": ["Our DFT code, r²SCAN single point with Bader charges (8 atoms, 576 k-points, spin-polarised): 53 s on 4 vCPUs (AMD EPYC)."]}}